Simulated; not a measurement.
{"what": "One Ar atom of 50 eV hits bare Ru(0001), along the normal, as an ion from a plasma would", "aimed_at": "point 1 of an evenly scattered sequence", "series": "Other records change one of the energy, the projectile, the angle, the aim and the surface.", "method": "Born–Oppenheimer dynamics on r²SCAN forces from plane-wave PAW DFT in VASP, at a cutoff of 400 eV, with the PAW files Ru_sv_GW and Ar_GW, the Γ point, Gaussian smearing of 0.2 eV and no dipole correction. Our script moved the atoms by velocity Verlet, with a varying time step. The slab was relaxed in r²SCAN, to forces of 0.02 eV/Å, and starts at rest, with no thermal or zero-point motion. The Ar arrives as a neutral atom with 50 eV far from the surface, and stands for an ion that has been neutralised on its way in. The atoms at the slab's back are on weak springs, with friction and a mass of at least 16 daltons, so that they take up the shock as a deep solid would. Atoms over 5.3 Å to the side of the first contact have a weaker friction, which takes up what would have spread sideways, unless the projectile has touched them or they're off their sites. Spin-polarised states are tried as atoms come loose, but only for H and for those with two or more unpaired electrons when free, and not always for fast ones, which can be taken out from 1 Å beyond a bond's length. If a trial's state is lower, and the atom or group that gains the moment is loose, that gets the difference back as motion, having been pulled back by too high a state. Otherwise the difference is lost. Whatever comes clear of the slab is taken out of the cell, and its energy is corrected for the rest of its way by calculating it and the slab apart. The run ends 60 fs after the last atom had 1 eV or was on its way out, or at a limit of time or steps. It goes on for up to 510 fs after the hardest collision while a halogen, or a projectile heavier than He, is driven in and most of the energy is potential, since it may then rebound. This one first stopped at 178 fs, and was continued in case a displaced atom had been slow only at its turning point. If a bond has changed, an atom other than H is over 2 Å from its place, or the slab has gained or lost an atom, it's then relaxed with its back held, which is a sudden quench.", "surface": "The slab was cut from the bulk crystal, with 5 atomic layers. The lowest 2 are held at the bulk's places. For this impact it was repeated sideways, to 2.33 times the area. The cell is Ru₁₄₀, over 176 Å², and 8.4 Å thick. Here only 28 atoms count as its back, and the rest are free.", "known_errors": "This is one trajectory, and no yield or mean. The first collision changes smoothly with the aim and the energy, but what leaves and what damage stays can change wholly with a shift of a few tenths of an Å, as a real surface's vibrations would bring. The surface is undamaged, where one under a plasma is soon disordered. The electrons stay in their ground state, so an ion's neutralisation energy and any heating of the electrons are left out. Along the part of its path that lies no more than 1 Å outside the slab, Lindhard and Scharff's formula puts the projectile's loss to them at 1.3 eV (3% of its energy), which is only a rough guide for so slow an atom. The usual cells' sizes and frictions were tested with the learned potential NEP89 and a ZBL repulsion, on 780 impacts of Ar at 25 to 75 eV on 13 surfaces, against cells of about 800 to 1,500 atoms, which for the amorphous ones were wider but no deeper. The projectile's fate was the same in 97%, and the energy that it kept differed by a mean 0.4% of the impact's. Where either cell lost an atom off its top, both lost as many in about 70%. The counts of broken bonds differed by 28% of their mean. In r²SCAN this method passed our check against measured scattering and trapping of noble gases on Pt and W, which doesn't test damage or sputtering. For Xe of 4 to 14 eV on Pt(111), the 89 of 96 trajectories that left at the measured angles lost a mean 47% of their energy, against 53% measured at 800 K (Rettner, Barker and Bethune, Phys. Rev. Lett. 67, 2183 (1991), read off a later replot). Their mean error was 11% of the loss, and 34% of its larger changes, of which 94% had the right sign. That met the mark that we had set beforehand. Of He atoms of 8, 15 and 25 eV on W(100), in a narrower cell of 64 atoms with the c(2×2) reconstruction, 0 of 32, 4 of 32, 9 of 32 weren't reflected, which a thin slab and a short run overstate, against 1%, 6%, 20% measured (van Gorkum and Kornelsen, Radiat. Eff. 52, 25 (1980)). That met the mark that we had set beforehand.", "depths": "Depths count down from the host's top, which is the highest atom of its own elements in the slab at rest, outside any loose molecule, and are negative above that. Bonds are judged by distance.", "first_atoms_near_the_line_of_flight_in_r²SCAN": [{"atom": "Ru", "depth_Å": 0.0, "off_the_line_by_Å": 0.77, "bonded_to": "9 Ru", "its_shortest_bond_Å": 2.57, "Bader_charge_e": -0.06}, {"atom": "Ru", "depth_Å": 2.05, "off_the_line_by_Å": 1.3, "bonded_to": "12 Ru", "its_shortest_bond_Å": 2.57, "Bader_charge_e": 0.07}, {"atom": "Ru", "depth_Å": 2.05, "off_the_line_by_Å": 1.39, "bonded_to": "12 Ru", "its_shortest_bond_Å": 2.57, "Bader_charge_e": 0.07}, {"atom": "Ru", "depth_Å": 4.2, "off_the_line_by_Å": 0.77, "bonded_to": "12 Ru", "its_shortest_bond_Å": 2.65, "Bader_charge_e": -0.01}], "outcome_in_r²SCAN": "The Ar is reflected, and keeps 16.86 eV (33.7% of its energy). Nothing else leaves within 583 fs. Once relaxed, atoms of the slab that have moved by over 1 Å: 2 Ru (the deepest began 2.0 Å beneath the host's top), of which 1 took a like atom's place. The furthest move is 2.34 Å. Bonds between its remaining atoms that are broken: 13 Ru–Ru. New ones: 4 Ru–Ru (2.64 to 3.02 Å).", "the_trajectory_in_r²SCAN": {"fs": 583, "steps": 156, "the_projectile's_greatest_depth_Å": -0.73, "its_closest_approaches_Å": {"Ru": 1.39}, "what_came_clear": [{"what": "Ar", "through": "the top", "clear_after_fs": 89, "kinetic_energy_far_away_eV": 16.86, "degrees_from_the_normal": 33, "turned_by_degrees": 147, "cost_of_the_rest_of_its_way_when_taken_out_eV": 0.02}], "greatest_kinetic_energy_of_one_of_the_slab's_atoms_eV": {"Ru": {"in_the_trajectory": 18.3, "from_a_head-on_collision_of_two_free_atoms": 40.61}}, "where_the_energy_is_at_the_end_eV": {"the_motion_of_all_that_left": 16.86, "the_motion_of_all_that_stayed": 5.19, "potential_energy": 10.77, "taken_up_by_friction": 17.0, "lost_by_the_total's_error": 0.17}, "some_steps": {"columns": ["fs", "the projectile's depth, Å", "its kinetic energy, eV", "its nearest atom, Å", "the slab's kinetic energy, eV", "the potential energy, eV"], "rows": [[0.8, -4.02, 50.02, "Ru 4.09", 0.0, -0.03], [5.0, -3.37, 49.95, "Ru 3.46", 0.0, -0.02], [9.2, -2.72, 49.73, "Ru 2.83", 0.0, 0.16], [13.4, -2.07, 48.53, "Ru 2.21", 0.0, 1.34], [17.8, -1.43, 38.73, "Ru 1.63", 0.23, 10.84], [22.0, -0.97, 15.73, "Ru 1.39", 6.55, 27.86], [24.4, -0.84, 16.0, "Ru 1.52", 14.07, 19.71], [31.5, -0.73, 13.32, "Ru 1.67", 18.48, 18.19], [48.6, -1.47, 15.01, "Ru 2.30", 21.36, 13.56], [63.4, -2.54, 16.73, "Ru 2.90", 15.44, 17.81], [70.6, -3.09, 16.87, "Ru 3.28", 15.31, 17.76], [85.0, -4.17, 16.89, "Ru 4.25", 14.36, 18.65], [130.2, null, null, null, 7.53, 23.87], [546.9, null, null, null, 6.88, 9.93]]}}, "the_hardest_collision": {"about": "The step with the greatest force on the projectile, before anything had left. Its potential energy counts from the slab at rest and the projectile far away, and is a single point in each method on r²SCAN's structures. ", "fs": 22.0, "depth_Å": -0.97, "nearest_atom": "Ru", "distance_Å": 1.39, "r²SCAN_force_eV_per_Å": 98.6, "the_projectile's_kinetic_energy_eV": 15.73, "potential_energy_eV": {"r²SCAN": 27.86, "r²SCAN+rVV10": 27.64, "PBEsol": 26.86, "RPBE": 28.82}, "the_methods'_spread": "1.96 eV, which is 4% of the impact's energy", "potential_energy_in_tests_eV": {"r²SCAN with a cutoff of 600 eV": 27.72, "r²SCAN with more k-points": 27.7}}, "afterwards": {"about": "The slab was relaxed in r²SCAN to forces of 0.04 eV/Å, which can leave a few tenths of an eV of strain. The lasting energy is that of this slab, and of each atom or group that was taken out, relaxed and at rest, over the untouched slab's and the free projectile's. The other methods' are single points on r²SCAN's structures. One k-point couples the damage to its periodic images, so each method's value includes -0.15 eV, by which a shifted 2×2 mesh changes r²SCAN's on the same structures.", "lasting_energy_eV (negative is downhill)": {"r²SCAN": 3.77, "r²SCAN+rVV10": 3.98, "PBEsol": 4.18, "RPBE": 3.45}, "methods_on_its_sign": "they agree", "starting_places_with_no_like_atom_within_1_Å": "1 Ru", "the_furthest_moves_of_over_1_Å": ["Ru from -2.33 -0.04 -2.05 to -0.98 -0.11 -0.13", "Ru from -0.77 -0.04 0.00 to -0.05 1.12 1.63"]}, "starting_structure": {"about": "36 atoms at and beneath the first contact, relaxed in r²SCAN. All places are in Cartesian Å, with x and y from the aim, and z from the host's top. The line of flight crosses x = y = 0 at z = 2.00.", "cell": [[9.343, -10.788, 0.0], [14.014, 2.697, 0.0], [0.0, 0.0, 22.4]], "atoms": ["Ru -0.77 -0.04 0.00", "Ru 1.57 1.30 0.00", "Ru 1.57 -1.39 0.00", "Ru -0.77 2.65 0.00", "Ru -0.77 -2.74 0.00", "Ru -3.10 1.30 0.00", "Ru -3.10 -1.39 0.00", "Ru 3.90 -0.04 0.00", "Ru 1.57 4.00 0.00", "Ru 1.57 -4.09 0.00", "Ru 3.90 2.65 0.00", "Ru 3.90 -2.74 0.00", "Ru -3.10 4.00 0.00", "Ru -3.10 -4.09 0.00", "Ru -0.77 5.35 0.00", "Ru 0.01 1.30 -2.05", "Ru 0.01 -1.39 -2.05", "Ru -2.33 -0.04 -2.05", "Ru 2.35 -0.04 -2.05", "Ru -2.33 2.65 -2.05", "Ru 2.35 2.65 -2.05", "Ru -2.33 -2.74 -2.05", "Ru 2.35 -2.74 -2.05", "Ru 0.01 4.00 -2.05", "Ru 0.01 -4.09 -2.05", "Ru -4.66 1.30 -2.05", "Ru 4.68 1.30 -2.05", "Ru -4.66 -1.39 -2.05", "Ru 4.68 -1.39 -2.05", "Ru -0.77 -0.04 -4.20", "Ru 1.57 1.30 -4.20", "Ru 1.57 -1.39 -4.20", "Ru -0.77 2.65 -4.20", "Ru -0.77 -2.74 -4.20", "Ru -3.10 1.30 -4.20", "Ru -3.10 -1.39 -4.20"]}, "run_times": ["a relaxation in VASP, with no result: 5,925 s on 32 vCPUs (AMD EPYC).", "r²SCAN relaxation in VASP (140 atoms): 9,055 s on 32 vCPUs (Intel Xeon).", "single points of a free atom or molecule in VASP, in several spin states (r²SCAN), 2 runs (1 atoms): 32 to 34 s each on 16 vCPUs (AMD EPYC, Intel Xeon).", "a leg of a r²SCAN trajectory in VASP, 7 runs (141 atoms): 5,872 to 12,563 s each on 32 vCPUs (AMD EPYC, Intel Xeon).", "r²SCAN relaxation in VASP, after an impact, 2 runs (140 atoms): 8,222 to 8,673 s each on 32 vCPUs (Intel Xeon).", "single points in VASP (r²SCAN, r²SCAN+rVV10, PBEsol, RPBE), 3 runs (140 to 141 atoms): 1,739 to 3,000 s each on 32 vCPUs (AMD EPYC, Intel Xeon).", "single points of a free atom or molecule in VASP, in several spin states (r²SCAN, r²SCAN+rVV10, PBEsol, RPBE) (1 atoms): 54 s on 16 vCPUs (AMD EPYC).", "single point in VASP (r²SCAN), 5 runs (140 to 141 atoms): 2,220 to 6,467 s each on 32 vCPUs (AMD EPYC).", "r²SCAN single point in VASP, with Bader's charges by critic2 (140 atoms): 2,023 s on 32 vCPUs (AMD EPYC)."]}